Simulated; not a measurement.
{"formula": "Cu5Si", "space_group": "Cmmm", "property": "plasma frequency and Fermi velocity", "method": {"name": "r²SCAN", "program": "The DFT code and BoltzTraP2 26.3.1", "known_error": "In our tests on 28 metals, its plasma frequencies missed the measured ones by 13% in the median and were mostly too high, most of all in the magnets Fe and FeSn, at 1.7 and 2.6 times the measured."}, "notes": ["BoltzTraP2 interpolated the bands from 3284 irreducible k-points. The sums over the Fermi surface are at 300 K, without spin–orbit coupling. The plasma frequency is Drude's, unscreened. All electrons are taken to have one mean free path λ, which isn't calculated. Correlations that make electrons heavier are left out."], "caution": "The crystal's structure or ground state is in some doubt; see the notes after the results.", "values": {"plasma_frequency_eV": 7.77, "rms_fermi_velocity_1e5_m_per_s": 9.63, "resistivity_times_mean_free_path_1e-16_ohm_m2": 8.06, "lowest_plasma_frequency_eV": 7.41, "highest_plasma_frequency_eV": 8.23, "resistivity_times_mean_free_path_along_best_axis_1e-16_ohm_m2": 7.2, "resistivity_times_mean_free_path_along_worst_axis_1e-16_ohm_m2": 8.89}, "structure": {"cell": {"a": 3.627, "b": 10.497, "c": 3.64}, "sites": [["Cu", "2a", 0, 0, 0], ["Cu", "4i", 0, 0.3337, 0], ["Cu", "4j", 0, 0.1629, 0.5], ["Si", "2c", 0.5, 0, 0.5]], "relaxed_in": "r²SCAN", "starting_structure": "a calculated one from the Alexandria database"}, "ground_state": {"method": "r²SCAN", "program": "dft", "energy_above_hull_meV_per_atom": 28, "magnetic_order": "none"}, "notes_on_the_results": {"notes": ["The plasma frequency is 8.23 eV along a, 7.64 along c and 7.41 along b, with a root mean square of 7.77. On their own k-mesh, these sums have 0.29 states per eV and atom at the Fermi level.", "The resistivity times λ is 7.20 × 10⁻¹⁶ Ω m² along a, 8.29 along c and 8.89 along b, with a harmonic mean of 8.06.", "The remaining notes are on the crystal's structure and ground state.", "Another structure of this formula, one from Alexandria in space group P-62m, lies 13 meV per atom below the crystal."]}, "run_times": {"this_property": ["r²SCAN single point with band energies, 4 runs (6 atoms, 648 k-points): from 12 s (bands at 170 k-points) to 16 s (bands at 320 k-points) on 4 vCPUs (AMD EPYC), summing to 57 s.", "r²SCAN single point with band energies, 5 runs (6 atoms, 648 k-points): from 8 s (bands at 475 k-points) to 13 s (bands at 1,156 k-points) on 16 vCPUs (AMD EPYC), summing to 52 s.", "BoltzTraP2, band interpolation and Boltzmann transport, 3 runs (6 atoms, 4 bands): from 10 s (170 irreducible k-points) to 16 s (1,156 irreducible k-points) on 4 vCPUs, summing to 38 s.", "BoltzTraP2, band interpolation and Boltzmann transport (6 atoms, 4 bands, 3,284 irreducible k-points): 39 s on 32 vCPUs (Intel Xeon).", "Together these used 41 vCPU-minutes."]}}